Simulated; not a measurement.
{"material": "Y2Al", "space_group": "Pnma (62)", "method": "Plane-wave PAW DFT in our DFT code, on a perfect, fully ordered crystal, which may really be disordered, or stable only at another pressure or temperature. The main method, r²SCAN, relaxed it at 0 K within its space group, and searched its primitive cell for a lower electronic or magnetic state. Its Fermi surface is in r²SCAN, PBEsol, LAK (the meta-GGA of Lebeda, Aschebrock and Kümmel), HSE06 and r²SCAN with spin–orbit coupling, all from that structure and any moments, with no further search. Spin–orbit coupling is left out unless it's named. The interpolated bands were cut into sheets at a row of energies, for a thermal mean at 295 K, and Chambers's formula was summed over the electrons' semiclassical orbits on them, without magnetic breakdown. Except in any section on phonons, the scattering isn't calculated. Every state is assumed to have either the same mean free path λ or the same relaxation time, whose size then cancels from the weak-field Hall coefficient.", "definitions": "The Hall tensor R is that of E = (R B) × J, and is negative for electrons. Its mean is a third of its trace. The Hall density is 1/|eR|, from that mean, and counts the carriers only for a single round pocket. ρλ is the resistivity times an equal path, and its mean is that of the mean conductivity. The Hall mobility is the size of the mean R over the mean resistivity, so in an anisotropic metal it mixes directions. It's left out where the anisotropy is extreme, or puts it above the mobility for every choice of axes. The ballistic conductance is per area of the named plane. x lies along a, y in the plane of a and b, and z at right angles to both.", "tests": "Our tests, as shares of a Hall tensor's largest component (or of 0.5e-10 m³/C, if that is more), for assumed scattering: in the main method, finer meshes and sheets moved about 4,000 metals' tensors at 0 K by a median 0.3%, about one in 100 by over 10%, and the worst by 56%. Our own sum over the triangles stands in for the orbits where the usual sheets failed, where ρλ differs over tenfold between directions, or where the tensors at 0 and 295 K lie very far apart. In PBEsol, VASP with BoltzTraP2 repeated 131 cells of up to 8 atoms within a median 2.5% for equal paths and 5% for equal times, though a tenth were over about 20% off, and the worst 73%. The finer settings moved the mean transverse magnetoresistance at 100 T nm by a median 0.3% of itself and up to 20%, where it's over 0.001%. HSE06's k-mesh is twice as coarse as the others', and neither it nor the phonons' meshes were tested.", "lab_check": "Our Hall coefficients missed their lab check, which was fixed beforehand for equal paths. In 15 nonmagnetic compounds at room temperature, two of them silicides and none an aluminide, the main method's differed from the measured ones by a median 59%, with one sign wrong, and 5 of 14 elements' signs were wrong too. For equal times the compounds' differed by 57%, with no sign wrong. With the phonons' own scattering they differed by 39%, with no sign wrong, in the 14 that gave a value. Most of the measurements are of films or were read off figures, and three doubtful ones were left out. Other studies of three of our worst misses, which we looked for only afterwards, differ from those used by up to tenfold and lie nearer to ours, so these figures may overstate our errors up to twofold.", "series": ["The Al–Y system: Hall coefficients", "Crystals in Pnma with 4 Al and 4+4 X in the primitive cell: Hall coefficients", "Crystals in Pnma with 4+4 Y and 4 X in the primitive cell: Hall coefficients"], "doubts": ["Some of these results are doubtful; see the notes after them."], "with_the_phonons'_scattering": "Its phonons weren't calculated, so its stability is unchecked too.", "Hall_coefficient_at_295_K_for_assumed_scattering_1e-10_m3_C": {"r²SCAN": {"equal_mean_free_paths": {"field along a": 1.02, "field along b": 4.62, "field along c": -11.5, "mean": -1.94}, "equal_relaxation_times": {"field along a": 0.367, "field along b": 1.8, "field along c": -9.62, "mean": -2.49}}, "PBEsol": {"equal_mean_free_paths": {"field along a": 2.54, "field along b": 3.66, "field along c": -12.3, "mean": -2.04}, "equal_relaxation_times": {"field along a": 2.07, "field along b": 0.617, "field along c": -10.8, "mean": -2.69}}, "LAK": {"equal_mean_free_paths": {"field along a": 0.197, "field along b": 4.65, "field along c": -9.69, "mean": -1.62}, "equal_relaxation_times": {"field along a": -0.053, "field along b": 2.96, "field along c": -7.41, "mean": -1.5}}, "HSE06": {"equal_mean_free_paths": {"field along a": 0.735, "field along b": 4.86, "field along c": -9.14, "mean": -1.18}, "equal_relaxation_times": {"field along a": 0.272, "field along b": 2.6, "field along c": -7.02, "mean": -1.38}}, "r²SCAN with spin–orbit coupling": {"equal_mean_free_paths": {"field along a": 1.28, "field along b": 4.67, "field along c": -11.5, "mean": -1.84}, "equal_relaxation_times": {"field along a": 0.554, "field along b": 1.63, "field along c": -9.61, "mean": -2.47}}}, "its_mean_for_equal_paths": {"sign": "All 5 methods with a value have it negative, though they share that assumption.", "range_across_methods_1e-10_m3_C": 0.86, "as_percent_of_their_mean_size": 50.0}, "from_that_mean": {"r²SCAN": {"sign": "as of electrons", "Hall_density_1e22_per_cm3": 3.22, "Hall_density_per_atom": 0.862, "Hall_mobility_for_each_nm_of_path_cm2_V_s": 0.775}, "PBEsol": {"sign": "as of electrons", "Hall_density_1e22_per_cm3": 3.06, "Hall_density_per_atom": 0.819, "Hall_mobility_for_each_nm_of_path_cm2_V_s": 0.832}, "LAK": {"sign": "as of electrons", "Hall_density_1e22_per_cm3": 3.86, "Hall_density_per_atom": 1.03, "Hall_mobility_for_each_nm_of_path_cm2_V_s": 0.63}, "HSE06": {"sign": "as of electrons", "Hall_density_1e22_per_cm3": 5.28, "Hall_density_per_atom": 1.41, "Hall_mobility_for_each_nm_of_path_cm2_V_s": 0.457}, "r²SCAN with spin–orbit coupling": {"sign": "as of electrons", "Hall_density_1e22_per_cm3": 3.4, "Hall_density_per_atom": 0.909, "Hall_mobility_for_each_nm_of_path_cm2_V_s": 0.727}}, "by_band_in_r²SCAN_for_equal_paths": {"about": "The bands near the Fermi level, upwards in energy, but for those with next to no part. Two that a screw axis sticks together on a face of the zone count as one.", "bands": [{"percent_of_the_conductivity": 51.1, "part_of_the_mean_Hall_coefficient_1e-10_m3_C": 5.67}, {"percent_of_the_conductivity": 48.9, "part_of_the_mean_Hall_coefficient_1e-10_m3_C": -7.6}]}, "magnetoresistance": {"about": "The rise of the resistivity in a field, in % and to no finer than 0.001, for equal paths. It depends only on the field times the path. A mean is over fields and currents along x, y and z. These values have no lab check.", "transverse_mean": {"r²SCAN": {"100 T nm": 1.7, "1000 T nm": 43.0}, "PBEsol": {"100 T nm": 2.0, "1000 T nm": 45.0}, "LAK": {"100 T nm": 1.6, "1000 T nm": 42.0}, "HSE06": {"100 T nm": 1.5, "1000 T nm": 42.0}, "r²SCAN with spin–orbit coupling": {"100 T nm": 2.0, "1000 T nm": 46.0}}, "longitudinal_mean": {"r²SCAN": {"100 T nm": 0.62, "1000 T nm": 9.2}, "PBEsol": {"100 T nm": 0.76, "1000 T nm": 11.0}, "LAK": {"100 T nm": 0.6, "1000 T nm": 8.8}, "HSE06": {"100 T nm": 0.53, "1000 T nm": 8.3}, "r²SCAN with spin–orbit coupling": {"100 T nm": 0.55, "1000 T nm": 7.3}}, "in_r²SCAN_at_100_T_nm": {"field along x": {"current along x": 0.59, "current along y": 1.6, "current along z": 1.2}, "field along y": {"current along x": 1.6, "current along y": 0.7, "current along z": 2.3}, "field along z": {"current along x": 1.4, "current along y": 2.1, "current along z": 0.56}}}, "Fermi_surface": {"r²SCAN": {"rho_lambda_1e-16_ohm_m2": {"along a": 23.2, "along b": 31.8, "along c": 22.0, "mean": 25.0}, "mean_speed_1e5_m_s": 2.82, "ballistic_conductance_1e15_S_m2": {"(001)": 0.32, "(100)": 0.318, "(010)": 0.243, "(110)": 0.283, "(101)": 0.304, "(011)": 0.275, "(111)": 0.292}}, "PBEsol": {"rho_lambda_1e-16_ohm_m2": {"along a": 24.5, "along b": 29.5, "along c": 20.9, "mean": 24.5}, "mean_speed_1e5_m_s": 2.58, "ballistic_conductance_1e15_S_m2": {"(001)": 0.334, "(100)": 0.314, "(010)": 0.26, "(110)": 0.286, "(101)": 0.304, "(011)": 0.29, "(111)": 0.297}}, "LAK": {"rho_lambda_1e-16_ohm_m2": {"along a": 23.2, "along b": 32.4, "along c": 23.3, "mean": 25.6}, "mean_speed_1e5_m_s": 2.89, "ballistic_conductance_1e15_S_m2": {"(001)": 0.308, "(100)": 0.313, "(010)": 0.238, "(110)": 0.28, "(101)": 0.297, "(011)": 0.266, "(111)": 0.287}}, "HSE06": {"rho_lambda_1e-16_ohm_m2": {"along a": 23.4, "along b": 31.3, "along c": 24.1, "mean": 25.9}, "mean_speed_1e5_m_s": 3.34, "ballistic_conductance_1e15_S_m2": {"(001)": 0.301, "(100)": 0.31, "(010)": 0.244, "(110)": 0.281, "(101)": 0.293, "(011)": 0.267, "(111)": 0.286}}, "r²SCAN with spin–orbit coupling": {"rho_lambda_1e-16_ohm_m2": {"along a": 23.3, "along b": 32.4, "along c": 22.2, "mean": 25.3}, "mean_speed_1e5_m_s": 2.8, "ballistic_conductance_1e15_S_m2": {"(001)": 0.316, "(100)": 0.315, "(010)": 0.239, "(110)": 0.279, "(101)": 0.302, "(011)": 0.271, "(111)": 0.288}}}, "at_0_K": {"Hall_coefficient_1e-10_m3_C": {"r²SCAN": {"equal_mean_free_paths": {"field along a": 1.38, "field along b": 4.96, "field along c": -12.6, "mean": -2.08}, "equal_relaxation_times": {"field along a": 0.371, "field along b": 1.79, "field along c": -10.2, "mean": -2.67}}}, "largest_change_of_a_component_with_finer_meshes_and_sheets_in_r²SCAN": {"equal_mean_free_paths": {"1e-10_m3_C": 0.004, "percent_of_the_largest_component": 0.0}, "equal_relaxation_times": {"1e-10_m3_C": 0.015, "percent_of_the_largest_component": 0.2}}}, "copper_calculated_likewise": {"Hall_coefficient_at_295_K_1e-10_m3_C": {"with_the_phonons'_scattering": {"r²SCAN": -0.399, "PBEsol": -0.389, "RPBE": -0.477}, "equal_mean_free_paths": {"r²SCAN": -0.357, "PBEsol": -0.358, "LAK": -0.35, "HSE06": -0.375}, "equal_relaxation_times": {"r²SCAN": -0.452, "PBEsol": -0.453, "LAK": -0.444, "HSE06": -0.472}}, "transverse_magnetoresistance_at_100_T_nm_percent": {"r²SCAN": 0.027, "PBEsol": 0.027, "LAK": 0.027, "HSE06": 0.028}}, "structure_in_r²SCAN": {"conventional_cell": {"lengths_A": [6.6254, 5.1075, 9.4878], "angles_deg": [90.0, 90.0, 90.0]}, "primitive_vectors_A": [[6.6254, 0.0, 0.0], [0.0, 5.1075, 0.0], [0.0, 0.0, 9.4878]], "fractional_sites": [["Y", 0.027, 0.25, 0.2075], ["Y", 0.473, 0.75, 0.7075], ["Y", 0.973, 0.75, 0.7925], ["Y", 0.527, 0.25, 0.2925], ["Y", 0.1882, 0.25, 0.5726], ["Y", 0.3118, 0.75, 0.0726], ["Y", 0.8118, 0.75, 0.4274], ["Y", 0.6882, 0.25, 0.9274], ["Al", 0.2115, 0.25, 0.8954], ["Al", 0.2885, 0.75, 0.3954], ["Al", 0.7885, 0.75, 0.1046], ["Al", 0.7115, 0.25, 0.6046]]}, "notes_on_the_results": {"doubts": ["In HSE06 the program warned of a possible lower state, with a gap or unpaired spins, though true metals can get that warning too. None was searched for.", "In r²SCAN its bands' parts of the mean Hall coefficient for equal paths nearly cancel, so unequal scattering could change even its sign."]}, "run_times": ["r²SCAN relaxation of the crystal, with a search for lower electronic states, in our DFT code (12 atoms): 189 s on 32 vCPUs (AMD EPYC 9755).", "r²SCAN Fermi sheets at 295 K, with their orbits in a magnetic field, in our DFT code (12 atoms): 222 s on 16 vCPUs (AMD EPYC).", "r²SCAN Fermi sheets at 0 K, with their orbits in a magnetic field, in our DFT code, 2 runs (12 atoms): 31 to 50 s each on 16 vCPUs (AMD EPYC, Intel Xeon).", "PBEsol Fermi sheets at 295 K, with their orbits in a magnetic field, in our DFT code (12 atoms): 149 s on 16 vCPUs (Intel Xeon).", "LAK Fermi sheets at 295 K, with their orbits in a magnetic field, in our DFT code (12 atoms): 171 s on 16 vCPUs (Intel Xeon).", "HSE06 Fermi sheets at 295 K, with their orbits in a magnetic field, in our DFT code (12 atoms): 213 s on 16 vCPUs (AMD EPYC).", "r²SCAN with spin–orbit coupling Fermi sheets at 295 K, with their orbits in a magnetic field, in our DFT code (12 atoms): 140 s on 16 vCPUs (AMD EPYC)."]}